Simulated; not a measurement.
{"material": "amorphous SiO₂/largely crystalline HfO₂ with an oxide layer of Zr, at 3.6×10¹⁴ cations/cm²", "family": "thinner and thicker dipole layers between amorphous silica and largely crystalline hafnia", "design": {"dopant": "Zr", "codopant": null, "share": 50, "cations": 4}, "added_cations_1e14_per_cm2": {"Zr": 3.63}, "method": "Learned potentials made this structure. NEP89 quenched the two films, and PET-MAD relaxed them, and then, with every mass set to 25 u, melted the middle of the stack at 5000 K, held it at 3200 K for 4.5 ps, cooled it to 1400 K in 9 ps and then to 100 K, and relaxed it. r²SCAN at 500 eV (PAW, Γ point, dipole correction) then relaxed it for up to 12 steps, towards 0.12 eV/Å. Atoms tagged 0 stayed where the potentials put them, and those tagged 2 moved as one body. The undoped stacks' and crystalline oxides' values were calculated beforehand in the DFT code, with the same PAW files. A threshold shift is the vacuum step of a blank, which is the same stack with a layer of HfO₂, less this stack's. The blank's layer has as many cations as this one. What HSE06 adds to the blank is taken from a blank with eight. No cell was tested for whether bonds still join the silica to the hafnia.", "check_against_measurements": "At this dose the method failed its check. With La, Al and Y, mean shifts from the blank were 0.165 V off, where predicting no shift gives 0.166, though the three came out in the measured order. From the stack with no layer, which wasn't the check's zero, they were 0.05 V off. The measured values were interpolated or scaled from other doses, and the other elements and quantities are unchecked at this one. No measured shift was compared for Zr.", "limits": "There is no silicon channel, gate metal or fixed charge, and the layer was put at the interface by hand. The potentials have no explicit long-range electrostatics. PET-MAD's energies favour large dipoles more than r²SCAN's do, so it probably exaggerates differences between layers. The slab's free faces can set its gap. The melt's height is fixed by an assumed volume for each oxide, which the added thickness mostly repeats.", "note": "This is one small glass. Its step scatters from glass to glass by 0.6 to 1.2 V, depending on the layer, so only the mean of many is a prediction. A state's shares are as the DFT code divides it among the atoms, and another division would give other shares.", "zero_of_the_shifts": "The blank only adds HfO₂ to HfO₂, which should shift nothing, yet its vacuum step lies 0.21 ± 0.05 V from that of the stack with no layer, for an unknown cause. So the zero of these shifts is unsure by about that much, and those from the blank were mostly more negative than the measured ones. This layer's mean shift is negative from the blank and positive from the stack with no layer, so the calculation doesn't show which way it moves a threshold.", "threshold_shift_of_all_cells_V": {"mean": -0.005, "standard_error": 0.066, "cells": 126, "mean_from_the_stack_with_no_layer": 0.207}, "r2SCAN": {"vacuum_step_hafnia_less_silica_eV": -0.916, "slab_gap_eV": 4.345, "highest_filled_state_shares": {"O": 0.96, "Si": 0.0, "Hf": 0.04, "Zr": 0.0}, "lowest_empty_state_shares": {"O": 0.35, "Si": 0.0, "Hf": 0.28, "Zr": 0.37}, "threshold_shift_V": -0.722, "largest_force_left_eV_per_angstrom": 0.067, "dopants": {"Zr": {"effective_coordination_number": 4.46, "oxygen_bond_angstrom": 2.038, "share_of_its_oxygens_on_Si": 0.06, "share_of_its_oxygens_on_Hf": 0.89}}, "Si_O_Si_bridges": 44, "oxygens_on_one_Si": 8, "O_O_bonds": 0}, "HSE06_on_that_structure": {"vacuum_step_hafnia_less_silica_eV": -0.984, "slab_gap_eV": 5.466}, "structure_from_the_learned_potentials": {"cell_angstrom": [10.5, 10.5, 28.0], "elements": "O O Si O Si O Si O O O O Si O Si O O Si O O O O O O Si O O O O Si O O O Si Si Si O O Si O O Si O Si O O Si Si O O Si O Si Si O Si Si O O O O O O O O O O O Si O O Si Si O O Hf Hf O O O Hf Hf O O O O Hf Hf O Hf O Hf Hf O O O O O O O Hf Hf O O O O O O O O O Hf Hf O O O Hf Hf O O Hf O Hf O O O O Hf O Hf Hf O Hf Hf O O O O O Hf O Hf O O O O Zr O Zr O Zr O O O O O Zr", "tags": "000011001110110101010000001100001000010110110011101011110100011001001010111221221112122122212111212211112111122112121222212221112221122212121221111111111111", "positions_angstrom": [[2.664, 7.051, 7.555], [5.564, 3.476, 8.026], [6.219, 0.589, 7.056], [2.446, 10.055, 8.966], [6.594, 3.693, 11.639], [5.59, 0.951, 10.248], [6.163, 3.412, 6.525], [1.375, 8.033, 5.522], [3.739, 0.762, 12.065], [6.778, 7.0, 10.163], [0.504, 6.803, 12.126], [8.824, 4.387, 7.344], [5.738, 5.01, 11.244], [7.804, 4.234, 14.3], [7.292, 1.156, 8.168], [0.357, 4.242, 12.449], [5.41, 6.345, 6.032], [4.152, 6.902, 9.979], [6.736, 7.254, 5.723], [0.063, 0.113, 9.852], [0.376, 8.959, 7.773], [8.032, 5.595, 8.023], [9.531, 3.603, 8.584], [0.558, 3.048, 8.606], [3.46, 4.846, 8.604], [6.916, 9.828, 6.321], [7.265, 2.936, 10.338], [6.49, 3.652, 15.059], [0.179, 8.973, 6.175], [4.008, 6.889, 5.338], [3.392, 2.081, 8.626], [5.607, 4.732, 5.708], [0.618, 2.741, 11.815], [7.649, 8.38, 6.514], [3.836, 6.4, 8.482], [9.908, 4.815, 6.203], [5.872, 1.86, 6.059], [10.327, 7.782, 11.06], [5.21, 6.528, 7.631], [1.086, 8.248, 10.166], [9.559, 0.169, 11.102], [7.77, 8.082, 8.124], [5.444, 6.567, 10.944], [9.302, 7.001, 10.061], [9.162, 8.438, 5.876], [3.307, 0.58, 8.004], [7.986, 6.848, 9.112], [10.381, 1.639, 17.013], [9.95, 1.521, 11.985], [0.934, 4.253, 6.097], [1.737, 2.172, 12.803], [4.21, 3.451, 8.89], [7.081, 1.391, 9.786], [7.716, 4.163, 12.677], [0.983, 9.487, 9.152], [4.69, 1.79, 11.323], [0.987, 2.714, 5.476], [4.241, 3.158, 10.502], [1.383, 4.032, 7.627], [1.86, 5.415, 5.464], [4.829, 0.07, 7.752], [0.932, 2.938, 10.204], [8.064, 0.388, 10.584], [2.594, 0.757, 6.549], [7.766, 3.491, 6.544], [9.085, 3.261, 14.648], [0.278, 0.039, 5.668], [2.464, 6.873, 5.935], [5.08, 7.306, 12.326], [0.528, 1.597, 7.857], [0.89, 5.615, 13.154], [1.073, 1.298, 6.328], [5.663, 2.576, 12.403], [2.554, 5.598, 13.49], [8.385, 5.365, 18.681], [2.492, 8.656, 22.241], [1.021, 8.659, 20.848], [6.736, 5.271, 17.331], [8.992, 8.667, 20.641], [2.494, 1.654, 22.241], [8.892, 8.551, 18.516], [10.261, 10.294, 18.897], [0.85, 0.306, 15.05], [1.346, 10.408, 22.662], [9.684, 9.152, 11.764], [2.493, 5.152, 22.239], [10.41, 3.406, 21.126], [10.078, 8.533, 16.802], [7.746, 5.158, 22.225], [3.791, 6.905, 22.611], [5.156, 6.907, 21.136], [6.763, 10.471, 16.587], [3.79, 10.405, 22.616], [1.634, 3.663, 15.571], [3.658, 1.844, 14.811], [2.256, 8.548, 17.155], [8.993, 1.657, 20.643], [4.285, 4.22, 16.618], [1.024, 5.155, 20.842], [5.154, 10.406, 21.138], [3.772, 7.329, 13.776], [0.26, 6.155, 14.538], [4.869, 10.443, 19.128], [4.565, 6.889, 18.569], [3.738, 8.66, 20.655], [9.934, 6.88, 19.084], [7.676, 8.083, 16.352], [7.693, 3.361, 18.658], [4.794, 6.771, 15.315], [6.268, 8.658, 20.842], [5.157, 3.406, 21.135], [3.63, 4.964, 18.462], [10.189, 3.394, 19.008], [6.27, 1.655, 20.849], [7.766, 10.341, 18.273], [10.411, 6.907, 21.124], [6.025, 7.097, 16.894], [9.043, 6.91, 22.594], [6.6, 10.404, 22.66], [7.745, 8.658, 22.227], [8.996, 5.159, 20.64], [9.358, 6.802, 15.73], [1.346, 3.407, 22.662], [9.041, 10.409, 22.604], [3.742, 1.653, 20.655], [5.022, 3.421, 18.981], [3.903, 1.653, 18.538], [2.531, 0.318, 18.06], [7.748, 1.656, 22.231], [10.408, 10.409, 21.128], [3.79, 3.402, 22.611], [2.616, 0.594, 13.736], [8.954, 1.707, 18.499], [6.27, 5.158, 20.841], [6.601, 3.41, 22.656], [1.348, 6.904, 22.657], [7.394, 7.167, 18.752], [9.041, 3.408, 22.596], [0.944, 10.059, 17.041], [3.742, 5.153, 20.655], [6.325, 3.298, 17.059], [1.024, 1.658, 20.846], [6.602, 6.908, 22.655], [8.026, 0.057, 15.01], [5.332, 1.462, 17.039], [9.445, 1.409, 15.174], [5.248, 9.052, 16.964], [0.861, 3.998, 17.424], [9.578, 5.296, 17.015], [3.731, 8.888, 18.358], [2.473, 3.168, 18.419], [1.907, 5.597, 17.82], [7.997, 5.799, 14.708], [3.042, 9.111, 13.922], [7.857, 1.86, 16.701], [3.385, 3.768, 14.894]]}, "structure_after_r2SCAN": {"cell_angstrom": [10.5, 10.5, 28.0], "elements": "O O Si O Si O Si O O O O Si O Si O O Si O O O O O O Si O O O O Si O O O Si Si Si O O Si O O Si O Si O O Si Si O O Si O Si Si O Si Si O O O O O O O O O O O Si O O Si Si O O Hf Hf O O O Hf Hf O O O O Hf Hf O Hf O Hf Hf O O O O O O O Hf Hf O O O O O O O O O Hf Hf O O O Hf Hf O O Hf O Hf O O O O Hf O Hf Hf O Hf Hf O O O O O Hf O Hf O O O O Zr O Zr O Zr O O O O O Zr", "tags": "000011001110110101010000001100001000010110110011101011110100011001001010111221221112122122212111212211112111122112121222212221112221122212121221111111111111", "positions_angstrom": [[2.664, 7.051, 7.555], [5.564, 3.476, 8.026], [6.219, 0.589, 7.056], [2.446, 10.055, 8.966], [6.511, 3.685, 11.57], [5.638, 0.891, 10.241], [6.163, 3.412, 6.525], [1.375, 8.033, 5.522], [3.65, 0.689, 11.879], [6.781, 6.924, 10.152], [0.49, 6.811, 12.113], [8.824, 4.387, 7.344], [5.613, 5.002, 11.271], [7.883, 4.215, 14.094], [7.292, 1.156, 8.168], [0.334, 4.254, 12.355], [5.41, 6.345, 6.032], [4.146, 6.923, 9.967], [6.736, 7.254, 5.723], [0.084, 0.109, 9.841], [0.376, 8.959, 7.773], [8.032, 5.595, 8.023], [9.531, 3.603, 8.584], [0.558, 3.048, 8.606], [3.46, 4.846, 8.604], [6.916, 9.828, 6.321], [7.169, 2.978, 10.24], [6.576, 3.634, 14.838], [0.179, 8.973, 6.175], [4.008, 6.889, 5.338], [3.392, 2.081, 8.626], [5.607, 4.732, 5.708], [0.755, 2.772, 11.813], [7.649, 8.38, 6.514], [3.836, 6.4, 8.482], [9.908, 4.815, 6.203], [5.872, 1.86, 6.059], [10.324, 7.78, 11.041], [5.21, 6.528, 7.631], [1.096, 8.24, 10.161], [9.633, 0.186, 11.12], [7.77, 8.082, 8.124], [5.43, 6.568, 10.937], [9.308, 7.005, 10.038], [9.162, 8.438, 5.876], [3.307, 0.58, 8.004], [7.986, 6.839, 9.104], [10.364, 1.515, 16.749], [10.202, 1.443, 12.066], [0.934, 4.253, 6.097], [1.978, 2.394, 12.786], [4.21, 3.451, 8.89], [7.097, 1.411, 9.777], [7.732, 4.158, 12.48], [0.992, 9.476, 9.147], [4.682, 1.723, 11.269], [0.987, 2.714, 5.476], [4.261, 3.123, 10.485], [1.383, 4.032, 7.627], [1.86, 5.415, 5.464], [4.829, 0.07, 7.752], [0.972, 2.911, 10.184], [8.158, 0.555, 10.643], [2.594, 0.757, 6.549], [7.766, 3.491, 6.544], [9.141, 3.215, 14.409], [0.278, 0.039, 5.668], [2.464, 6.873, 5.935], [5.117, 7.347, 12.298], [0.528, 1.597, 7.857], [0.939, 5.586, 13.068], [1.073, 1.298, 6.328], [5.639, 2.519, 12.363], [2.595, 5.493, 13.309], [8.323, 5.232, 18.435], [2.459, 8.54, 21.959], [0.989, 8.543, 20.566], [6.65, 5.155, 17.133], [8.959, 8.551, 20.358], [2.461, 1.538, 21.958], [8.864, 8.454, 18.252], [10.237, 10.178, 18.632], [0.807, 0.217, 14.766], [1.313, 10.291, 22.38], [9.692, 9.156, 11.74], [2.46, 5.036, 21.956], [10.377, 3.289, 20.843], [10.106, 8.464, 16.557], [7.714, 5.041, 21.943], [3.758, 6.789, 22.329], [5.123, 6.79, 20.853], [6.757, 10.361, 16.321], [3.757, 10.289, 22.334], [1.538, 3.484, 15.339], [3.594, 1.557, 14.716], [2.285, 8.503, 16.782], [8.96, 1.54, 20.361], [4.233, 4.026, 16.273], [0.992, 5.039, 20.56], [5.121, 10.29, 20.856], [3.768, 7.227, 13.695], [0.411, 6.086, 14.5], [4.845, 10.341, 18.848], [4.542, 6.793, 18.322], [3.706, 8.544, 20.373], [9.903, 6.773, 18.782], [7.716, 8.03, 16.226], [7.659, 3.228, 18.385], [4.817, 6.683, 15.184], [6.235, 8.541, 20.56], [5.124, 3.289, 20.853], [3.637, 4.852, 18.121], [10.16, 3.274, 18.739], [6.237, 1.538, 20.566], [7.742, 10.258, 18.02], [10.378, 6.79, 20.842], [6.053, 7.03, 16.743], [9.01, 6.793, 22.311], [6.567, 10.288, 22.378], [7.712, 8.542, 21.945], [8.963, 5.042, 20.358], [9.426, 6.723, 15.575], [1.313, 3.29, 22.38], [9.008, 10.293, 22.322], [3.709, 1.537, 20.372], [4.994, 3.302, 18.695], [3.876, 1.547, 18.261], [2.482, 0.199, 17.876], [7.715, 1.539, 21.949], [10.375, 10.293, 20.846], [3.757, 3.286, 22.329], [2.549, 0.436, 13.566], [8.926, 1.591, 18.222], [6.237, 5.041, 20.559], [6.568, 3.294, 22.374], [1.316, 6.788, 22.374], [7.36, 7.053, 18.55], [9.008, 3.292, 22.314], [0.932, 9.984, 16.787], [3.709, 5.036, 20.373], [6.299, 3.18, 16.774], [0.991, 1.541, 20.564], [6.569, 6.792, 22.373], [8.008, -0.042, 14.72], [5.33, 1.342, 16.78], [9.408, 1.328, 14.906], [5.245, 8.96, 16.721], [0.836, 3.91, 17.189], [9.527, 5.153, 16.784], [3.699, 8.802, 18.081], [2.448, 3.078, 18.158], [1.917, 5.508, 17.509], [8.095, 5.783, 14.472], [3.044, 9.016, 13.782], [7.853, 1.75, 16.412], [3.245, 3.491, 14.569]]}, "run_times": ["melt and quench of 2 cells with the learned potential PET-MAD, 64 runs (156 atoms): 1,876 to 5,556 s each on 4 vCPUs (AMD EPYC, Intel Xeon).", "r²SCAN relaxation, 128 runs (156 atoms): 100 to 693 s each on 16 vCPUs (AMD EPYC, Intel Xeon).", "HSE06 single point, 4 runs (156 atoms): 367 to 879 s each on 16 vCPUs (AMD EPYC, Intel Xeon)."]}